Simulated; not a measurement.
{"property": "core-level binding energies and their shifts (XPS)", "surface": "hydroxylated α-Al₂O₃(0001), with 15.3 bridging OH per nm²", "species": "AlH3(NMe3) (trihydrido(trimethylamine)aluminium), adsorbed whole. Its Al is bonded to 1 O of the surface.", "structure_from": "r²SCAN+rVV10 in our DFT code relaxed it, after a search with a learned potential. It's the lowest structure found in which the adsorbate stays whole, and its reactions, which may lead lower, weren't searched for. In that functional it lies at -1.16 eV from the clean slab and the free adsorbate.", "series": ["Core levels after adsorption of compounds of Al on hydroxylated α-Al₂O₃(0001), with 15.3 bridging OH per nm², changing the ligands", "Core levels after adsorption of AlH3(NMe3) on the metals, nitrides and oxides that meet in selective deposition, changing the surface"], "slab": "The slab was cut from the bulk crystal, with 4 Al–O₃–Al layers, of which the lowest is held. Each outer Al was replaced by three H. Its back is bare and relaxed. Here its cell has 50 Al, 84 O, 33 H, 3 C and N in all, on 1.37 nm², which makes 0.73 of the added species per nm².", "definition": "A binding energy is the energy that takes one electron out of that atom's core shell, with the other electrons relaxed and the nuclei held, as in the main line of an X-ray photoelectron spectrum (XPS). It counts from the clean face's vacuum level, with the substrate's own lines held where they are on the clean face, as spectra are aligned in practice. A measured spectrum counts from the sample's Fermi level, and so lies several eV lower, so it's the distances between the lines here, the substrate's included, that compare with one. A shift is this line less the other, so that a positive one is a higher binding energy. Its initial-state part is the change in the depth of the shell's Kohn–Sham level without a hole, and its final-state part is the rest, which is negative where the hole is better screened. Satellites, multiplets and vibrations are left out.", "method": "Plane-wave PAW DFT in VASP 6.6.1, in r²SCAN, HSE06 and PBEsol, all on that one structure, with a cutoff of 450 eV, real-space projectors, Gaussian smearing of 0.05 eV, the Γ point, and the Coulomb kernel cut off across the vacuum. The PAW files are Al_GW, O, H, C and N_GW. Each energy is the difference of two self-consistent total energies, with and without the hole (ΔSCF). The hole is spherical and has no spin, and the rest of the core is frozen. The runs have no spin. The electron leaves the slab. Our own classical correction turns the thin slab, with a hole in every cell, into a thick solid with one hole. It treats the hole as a charge in a layered dielectric (after Komsa and Pasquarello, Phys. Rev. Lett. 110, 095505, 2013), whose permittivity is the slab's own answer to a field in r²SCAN. With a hole the bands' fillings are held, with few or no empty bands, so VASP's warnings of too few bands and of their order are expected. The energy is minimised until a step gains under 3 meV, or for at most 16 steps (twice, if those still gain over 30), in PBEsol from the ground state's orbitals, and then in each other functional from the last one's. That aims at the state which grows out of the ground state, though where the hole pulls an empty level down, electrons can drift into it. Charges are Bader's, from critic2, and count the hole's own. They're only a rough guide to a shift, since a hole makes its atom's basin swell, and the border between two atoms of one element moves easily. So a species' gain of Bader electrons overstates what the hole draws from the slab, most of all where its atom is bonded to the surface. A bond here is a distance within about 0.4 Å of the sum of two covalent radii.", "scale": "The calculation gives only differences, so each functional is made to match one measured line of each element, which no shift depends on: Al 2p3/2 at 72.7 eV from the Fermi level in aluminium (as given by Preobrajenski et al., 2021), with HSE06 made to match r²SCAN on AlCl3 gas instead; N 1s at 405.52 eV in NH3 gas (as given by Jana and Herbert, 2023); C 1s at 290.84 eV in CH4 gas (as given by Wang and Chong, 2025); O 1s at 539.9 eV in H2O gas (as given by Ozaki et al., 2016). ", "known_errors": "Our lab check was on OH, water and small molecules on oxides, half of them on TiO₂. r²SCAN missed 14 measured shifts between two lines of one element in one sample by 0.30 eV on average, or 11% of their mean size (HSE06 by 0.31 eV and PBEsol by 0.29 eV), and by 1.1 at most, and had the right sign in 14 of the 14 of 0.2 eV or more. It missed 4 distances between lines of unlike elements by 0.34 eV on average, or 0.16% (HSE06 by 0.26 eV and PBEsol by 0.53 eV), and by 0.5 at most. That met our own marks. It had no case like this one, with such a species on this sort of substrate, so these values' errors may be larger. The scale of Al is set in a metallic crystal, and carries over to other materials less well. On such scales r²SCAN's binding energies of gases were off from measurements by -0.1 to +0.1 eV for Sn, -1.2 to -0.3 eV for Ti, -1.1 to -0.3 eV for Cr, +0.3 to +0.4 eV for Fe and +0.2 to +0.9 eV for Co (at most 0.3%), and no other element was tested. A distance between such a line and another element's has that error too, and shifts between like compounds should be surer. On the molecules by which we chose the PAW files, r²SCAN's shifts differed on average from those of all-electron PySCF, whose whole core relaxes, by 0.15 eV for Al (6%; 6 molecules; 0.09 eV in the final-state part alone), 0.04 eV for N (1%; 8 molecules; 0.02 eV in the final-state part alone), 0.05 eV for C (1%; 10 molecules; 0.03 eV in the final-state part alone) and 0.03 eV for O (2%; 8 molecules; 0.05 eV in the final-state part alone). In tests on a few insulators and semiconductors, a line moved by 0.03 eV on average and 0.16 at most with the holes twice as far apart, at the same coverage (21 holes, in PBEsol); by 0.03 eV on average and 0.10 at most with a thicker slab (9 holes, in PBEsol); by 0.01 eV on average and 0.08 at most with a finer k-mesh (15 holes, in PBEsol); by 0.03 eV on average and 0.13 at most with a cutoff of 600 eV and exact projectors (9 holes, in r²SCAN). Between our thin slabs of one compound, the distance of the substrate's own lines from each other varies by up to about 0.4 eV (0.7 in SrTiO₃). No shift of a surface species from a free molecule was checked against measurements, and such a one also has the error of the face's vacuum level. The lines are for this coverage, and include the field of the species in the other cells. In three PBEsol tests outside metals, a quarter of the coverage moved a line by 0.14 to 0.37 eV, or 14 to 27% of the species' change to the vacuum level. A line also depends on its structure: bonds 0.02 Å shorter moved one molecule's Hf 4f by 0.22 eV.", "substrate": {"about": "Its own lines are of a hole on one atom near the clean slab's middle, which is only 4 Å under its outermost atoms, moved by their initial-state shifts to the mean of that element's atoms there.", "binding_energy_eV": {"Al 2p3/2": {"r²SCAN": 77.52, "HSE06": 77.42, "PBEsol": 77.28}, "O 1s": {"r²SCAN": 534.24, "HSE06": 534.16, "PBEsol": 534.34}}, "standard_deviation_of_those_atoms'_levels_in_r²SCAN_eV": {"Al": 0.13, "O": 0.04}, "electronic_permittivity_in_the_slab's_middle_in_r²SCAN": 3.1, "change_of_the_vacuum_level_from_the_clean_face's_in_r²SCAN_eV": -0.32}, "lines": [{"line": "Al 2p3/2", "atom": "Al1", "which_is": "Al in AlH3(NMe3), bonded to 3 H and N, and to O of the surface", "atoms_like_it_with_itself": 1, "bond_lengths_ang": {"H": [1.62, 1.62, 1.64], "N": [2.22], "surface O": [1.99]}, "height_over_the_clean_face's_outermost_heavy_atom_ang": 2.1, "binding_energy_eV": {"r²SCAN": 77.4, "HSE06": 77.34, "PBEsol": 77.3}, "shifts": [{"from": "the substrate's own line", "eV": {"r²SCAN": -0.12, "HSE06": -0.08, "PBEsol": 0.02}, "initial-state_part_in_r²SCAN_eV": 0.01, "final-state_part_in_r²SCAN_eV": -0.13}, {"from": "free AlH3(NMe3)'s Al bonded to 3 H and N", "eV": {"r²SCAN": -1.08, "HSE06": -1.08, "PBEsol": -1.12}, "initial-state_part_in_r²SCAN_eV": 0.07, "final-state_part_in_r²SCAN_eV": -1.15}], "in_r²SCAN": {"bader_charge_without_and_with_the_hole_e": [2.29, 2.31], "species'_gain_of_bader_electrons_with_the_hole": 0.2, "correction_for_the_hole's_images_already_included_eV": 2.57}}, {"line": "N 1s", "atom": "N2", "which_is": "N in AlH3(NMe3), bonded to 3 C and Al", "atoms_like_it_with_itself": 1, "bond_lengths_ang": {"C": [1.47, 1.47, 1.47], "Al": [2.22]}, "height_over_the_clean_face's_outermost_heavy_atom_ang": 4.3, "binding_energy_eV": {"r²SCAN": 404.92, "HSE06": 404.96, "PBEsol": 405.06}, "shifts": [{"from": "free AlH3(NMe3)'s N bonded to 3 C and Al", "eV": {"r²SCAN": -1.65, "HSE06": -1.65, "PBEsol": -1.64}, "initial-state_part_in_r²SCAN_eV": -0.93, "final-state_part_in_r²SCAN_eV": -0.72}], "in_r²SCAN": {"bader_charge_without_and_with_the_hole_e": [-1.23, -1.2], "species'_gain_of_bader_electrons_with_the_hole": 0.09, "correction_for_the_hole's_images_already_included_eV": 2.83}}, {"line": "C 1s", "atom": "C3", "which_is": "C in AlH3(NMe3), bonded to 3 H and N", "atoms_like_it_with_itself": 3, "bond_lengths_ang": {"H": [1.09, 1.09, 1.1], "N": [1.47]}, "height_over_the_clean_face's_outermost_heavy_atom_ang": 4.8, "binding_energy_eV": {"r²SCAN": 290.88, "HSE06": 290.89, "PBEsol": 290.85}, "shifts": [{"from": "free AlH3(NMe3)'s C bonded to 3 H and N", "eV": {"r²SCAN": -1.26, "HSE06": -1.26, "PBEsol": -1.26}, "initial-state_part_in_r²SCAN_eV": -0.59, "final-state_part_in_r²SCAN_eV": -0.67}], "in_r²SCAN": {"bader_charge_without_and_with_the_hole_e": [0.28, -0.79], "species'_gain_of_bader_electrons_with_the_hole": 0.08, "correction_for_the_hole's_images_already_included_eV": 2.86}}, {"line": "O 1s", "atom": "O4", "which_is": "surface O bonded to H and 2 Al, and to Al of the species", "atoms_like_it_with_itself": 1, "bond_lengths_ang": {"H": [0.98], "Al": [1.89, 2.1], "species Al": [1.99]}, "hydrogen_bonds": ["donated to O, 2.01 Å from the H", "donated to O, 2.07 Å from the H"], "height_over_the_clean_face's_outermost_heavy_atom_ang": 0.1, "binding_energy_eV": {"r²SCAN": 536.21, "HSE06": 536.12, "PBEsol": 536.16}, "shifts": [{"from": "the substrate's own line", "eV": {"r²SCAN": 1.97, "HSE06": 1.96, "PBEsol": 1.82}, "initial-state_part_in_r²SCAN_eV": 1.53, "final-state_part_in_r²SCAN_eV": 0.44}], "in_r²SCAN": {"bader_charge_without_and_with_the_hole_e": [-1.56, -0.98], "correction_for_the_hole's_images_already_included_eV": 2.33}}], "agreement_of_the_functionals": {"shifts_whose_sign_they_agree_on": 4, "shifts_whose_sign_they_disagree_on": 0, "other_shifts_within_0.1_eV_of_zero_in_one_or_more": 1, "their_mean_span": "0.07 eV, or 6% of the shifts' mean size"}, "clean_face's_top_atoms'_binding_energies_in_r²SCAN_eV": ["O bonded to H and 2 Al, 0.0 Å deep: 535.89", "Al bonded to 6 O, 0.9 Å deep: 77.47", "Al bonded to 6 O, 1.2 Å deep: 77.80", "O bonded to 4 Al, 2.2 Å deep: 534.48"], "structure": {"about": "In Å, with z along the outward normal. The atoms with lines are numbered, and the rest of the species and the slab's nearest atoms follow.", "cell_ang": [[12.576, 0.0, 0.0], [-6.288, 10.891, 0.0], [0.0, 0.0, 23.0]], "atoms": ["Al1 0.00 0.00 0.00", "N2 -0.11 0.02 2.21", "C3 1.23 -0.21 2.75", "O4 0.05 0.01 -1.99", "H 0.54 -1.52 0.17", "H 1.03 1.24 0.15", "H -1.59 0.36 0.08", "C -0.61 1.32 2.66", "C -1.02 -1.05 2.65", "H 0.06 2.10 2.29", "H -1.60 1.48 2.24", "H -0.66 1.37 3.75", "H 1.90 0.57 2.39", "H 1.23 -0.22 3.85", "H 1.60 -1.18 2.39", "H -1.10 -1.07 3.75", "H -2.01 -0.87 2.23", "H -0.64 -2.00 2.30", "H 0.80 0.62 -2.16", "H -2.41 -0.16 -1.24", "Al 0.38 -1.54 -3.01", "H 1.21 2.55 -1.24", "H -1.56 1.79 -1.22", "H 2.00 -1.84 -1.23", "Al -1.45 0.55 -3.35", "H -0.39 -2.84 -1.24", "O -2.58 -0.42 -2.16", "O -1.67 2.01 -2.14", "O -1.00 -1.04 -4.22", "H 3.10 0.24 -1.24", "O 1.49 -0.56 -4.23", "O 1.02 2.68 -2.17", "O 1.91 -2.00 -2.17", "O -0.76 -2.63 -2.10", "O 2.81 0.48 -2.12", "O -0.25 1.68 -4.24", "Al -0.53 3.15 -2.97", "Al 3.09 -1.02 -3.31", "Al 1.28 1.07 -5.10", "H 1.61 -4.04 -2.06", "H -3.78 2.19 -2.08"]}, "run_times": ["the ground state of a slab in VASP, in PBEsol and then r²SCAN and then HSE06, with its answer to a field (171 atoms): 2,245 s on 16 vCPUs (AMD EPYC).", "a core hole of a slab in VASP, in PBEsol and then r²SCAN and then HSE06, 4 runs (171 atoms): 963 to 1,292 s each on 16 vCPUs (AMD EPYC, Intel Xeon)."]}